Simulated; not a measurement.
{"formula": "AgInSe2", "space_group": "I-42d", "property": "effective masses", "method": {"name": "r²SCAN+rVV10 without spin–orbit coupling or phonons, as the bare bands' conductivity masses, averaged over each edge's carriers at 300 K", "program": "The DFT code and BoltzTraP2 26.3.1"}, "notes": ["A carrier's mass is the harmonic mean over directions.", "The distance to the next band is the least at one k-point, among the states within 0.1 eV of the edge.", "A density-of-states mass gives the effective density of states at 300 K, and can lie under the conductivity mass where a band isn't parabolic.", "Spin–orbit coupling on its heavy atoms can change the masses markedly.", "The remaining notes are on the crystal's structure and ground state.", "r²SCAN+rVV10 puts Cu's and Ag's filled d levels too high, so such a compound's gap is typically 0.6 to 1.1 eV too narrow, and can close."], "caution": "Some of these results are doubtful; see the notes after them.", "structure": {"cell": {"a": 6.124, "c": 11.774}, "sites": [["Ag", "4a", 0, 0, 0], ["In", "4b", 0, 0, 0.5], ["Se", "8d", 0.2556, 0.25, 0.125]], "relaxed_in": "r²SCAN+rVV10", "starting_structure": "a measured one from the Crystallography Open Database"}, "values": {"electron_mass_mₑ": 0.073, "electron_masses_by_direction_mₑ": {"in the ab plane": 0.079, "along c": 0.064}, "electron_density_of_states_mass_mₑ": 0.066, "effective_density_of_conduction_states_at_300_K_per_cm3": 4.2e+17, "conduction_bottom_at": "Γ", "distance_to_the_next_conduction_band_eV": 2.24, "hole_mass_mₑ": 0.51, "hole_masses_by_direction_mₑ": {"in the ab plane": 0.76, "along c": 0.31}, "hole_density_of_states_mass_mₑ": 0.61, "effective_density_of_valence_states_at_300_K_per_cm3": 1.2e+19, "valence_top_at": "Γ", "distance_to_the_next_valence_band_eV": 0.1}, "ground_state": {"method": "r²SCAN+rVV10", "program": "dft", "energy_above_hull_meV_per_atom": 0, "magnetic_order": "none"}, "notes_on_the_results": {"notes": ["The gap of these bands, 0.36 eV, is well under HSE06's with spin–orbit coupling, 0.89, so a light band's mass is probably too light."], "on_the_method": {"known_error": "These bands' gap is far from HSE06's, which our tests don't cover, and a light band's mass can then be off by a factor of two or more."}}, "run_times": {"this_property": ["r²SCAN+rVV10 single point with band energies (8 atoms, 5×5×5 k-mesh, bands at 30 k-points): 39 s on 4 vCPUs (AMD EPYC).", "r²SCAN+rVV10 single point with band energies, 5 runs (8 atoms, 5×5×5 k-mesh): from 12 s (bands at 99 k-points) to 21 s (bands at 320 k-points) on 16 vCPUs (AMD EPYC), summing to 88 s.", "BoltzTraP2, band interpolation and Boltzmann transport (8 atoms, 4 bands, 438 irreducible k-points): 10 s on 4 vCPUs (AMD EPYC).", "Together these used 27 vCPU-minutes."]}}